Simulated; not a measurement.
{"formula": "Au2BiSb2", "space_group": "R-3m", "property": "Mössbauer parameters", "of": {"nucleus": "197Au"}, "method": {"name": "r²SCAN+rVV10", "program": "dft", "known_error": "Those of linear gold(I) were 11 to 38% too small, and those of square-planar gold(III) up to 1.9 mm/s off, most of all where the measured one is near zero."}, "notes": ["Spin–orbit coupling is left out, which can move the gradients at and beside Au, Bi and Sb. In our tests it moved some heavy elements' by next to nothing, and Bi's in Bi₂Se₃ by over half.", "The line was fitted to shifts from −1.47 to +2.45 mm/s, so one outside that range may be further off."], "values": {"sites": {"Au": {"isomer_shift_mm_per_s": null, "quadrupole_splitting_mm_per_s": 2.29, "Vzz_1e21_V_per_m2": 21.6, "asymmetry": 0, "Vzz_axis": "along c"}}}, "structure": {"cell": {"a": 4.409, "c": 24.145}, "sites": [["Au", "6c", 0, 0, 0.2624], ["Bi", "3a", 0, 0, 0], ["Sb", "6c", 0, 0, 0.441]], "relaxed_in": "r²SCAN+rVV10", "starting_structure": "a calculated one from the Alexandria database"}, "ground_state": {"method": "r²SCAN+rVV10", "program": "dft", "energy_above_hull_meV_per_atom": 60, "magnetic_order": "none"}, "notes_on_the_results": {"notes": ["The parameters are for atoms at rest. Velocities are for the γ ray of 77.3 keV. The splitting has the sign of eQVzz, for the ground level's tabulated quadrupole moment Q of +547 mb (Stone, IAEA, INDC(NDS)-0833, 2021).", "At Au the isomer shift comes out as +3.00 mm/s.", "By Löwdin's projections in the DFT code, Au's d orbitals hold 9.62 electrons, and dxy + dx²−y² − (dxz + dyz)/2 − dz² is −0.07, with z along the axis of Vzz. These counts move charge from anions to cations, so they compare only between sites with like neighbours, and to about 0.03 electron. A positive imbalance makes Vzz more positive, but uneven p orbitals, which aren't counted, often outweigh it.", "The isomer shift is against a source in Pt, from the density at the nucleus by a straight line that is fitted to the measured shifts of 12 sites. It misses those by nearly a fifth of their range, so the shift isn't given as a value."]}, "run_times": {"this_property": ["r²SCAN+rVV10 single point with electric field gradients (5 atoms, 3,200 k-points): 2.0 min on 4 vCPUs (Intel Xeon).", "r²SCAN+rVV10 single point with electric field gradients on a coarser k-mesh as a check (5 atoms, 1,728 k-points): 30 s on 4 vCPUs (Intel Xeon).", "r²SCAN+rVV10 single point (5 atoms, 864 k-points): 21 s on 4 vCPUs (AMD EPYC).", "Together these used 12 vCPU-minutes."]}}